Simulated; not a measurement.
{"property": "binding energies and charge levels of a defect pair", "host": "monoclinic ZrO₂", "formula": "ZrO2", "space_group": "P2_1/c", "defect": "an interstitial F next to an interstitial F", "symbol": "F_i–F_i", "method": "The defects' values and the gaps are calculated by DFT, and not measured. The main ones are the hybrid HSE06's, with PBE0's and r²SCAN's beside them where those were obtained. The program is the DFT code, a plane-wave PAW code, at 420 eV, with one mean-value k-point in each supercell. In every functional the cell is held at r²SCAN's lattice, and the host's sites and the distances between them are r²SCAN's. At each charge r²SCAN relaxed many starts in the small cell (sites, bonds made or broken, spins and random moves), and the best of those in the main cell. HSE06 then relaxed the best few at the charges that might be stable, with further starts where a carrier might settle on one atom. PBE0, whose gap is wider, relaxed HSE06's lowest states again. Charged cells have Kumagai and Oba's correction (Phys. Rev. B 89, 195205), by our own code, with the static permittivity. Band edges are the perfect crystal's in the same functional, a hybrid's from a coarse mesh plus r²SCAN's change to a fine one, and they aren't shifted to the measured gap. As a check of the size, r²SCAN's lowest structures were relaxed again in the large cell. There is no spin–orbit coupling, dispersion term or vibrational energy. Each run's spin is collinear and fixed. Open shells with no net spin were tried only on dangling bonds in a covalent crystal, or where some moments had turned over by themselves. Holes on separate anions were mostly tried only with parallel spins, so their net spin is undecided.", "known_error": "Against 60 measured levels of pairs, most of them in Si and none a deep one in an oxide, this method's HSE06 missed by 0.09 eV on average and by at most 0.42, so close levels or spins may be in the wrong order, and 14 of the 60 came out metastable or at or beyond a band's edge. Against 18 measured binding energies HSE06 missed by 0.21 eV on average and by at most 0.74, nearly always binding too strongly. Other functionals' values weren't checked against measurements. Levels in wide-gap oxides and nitrides are probably less sure, since they move with the share of exact exchange. The large cell moved about 95% of r²SCAN's levels and bindings by 0.09 eV or less, though it tends to move a layered host's further. Searching 61 defects again, with three times the random moves, found a lower state in HSE06 for 5 of them, by 0.2 to 0.5 eV, and at 7 of 183 stable charges.", "definitions": "The two parts are nearest neighbours of their kinds of site, and an interstitial lies beside its partner or on an atom beside it. A binding energy is the separate parts' energy less the pair's, so it's positive where they attract. At a fixed charge the parts share it in the cheapest way that their counted states allow, which may leave a hole (h⁺) or an electron (e⁻) to the crystal. At a given Fermi level each has its own stable charge, and electrons come and go at that level. A neutral defect is the lowest of its neutral state and its charged ones with their carriers given to the crystal, at the band's edge or self-trapped. Each charge has the lowest sites, shape and spin that were found for it, so a level may join states on unlike sites. Levels are thermodynamic. Stable charges, structures and unlabelled values are HSE06's. A level at or just beyond an edge is of a localised state, and may lie inside the real gap, above all where HSE06's is too narrow. Another functional's values are for the same charges, from its own valence band, and may lie outside its own gap. They're left out where no such state was obtained in it, or its lowest isn't counted. A state isn't counted if a carrier has over 30% of its weight spread on the far half of the atoms, so shallow, hydrogen-like levels are missing, and such a donor or acceptor shows as charged across the gap. Nor is one in which the host breaks down at an extreme charge, by joining its anions with more holes than the parts bring or by further atoms leaving their sites, though most that have a milder charge's shape do count, as do most pairs with v_O at +2. Such states weren't searched in full. A state's energy is its cell's less the perfect cell's, with its electrons exchanged at the valence band's top and no reservoir for its atoms. Its nearest atoms are in Å from its middle. An atom's moment is the spin in its share of the cell, which can be a neighbour's dangling bond's. A small v is a vacancy.", "notes_with_values_in_HSE06_unless_they_name_another_method": ["Some of these results are doubtful; see the notes after them."], "band_gap_eV": {"HSE06": 5.21, "PBE0": 5.97, "r2SCAN": 4.16}, "binding_energies": {"at_fixed_charge": [{"reaction": "F_i(0) + F_i(0) → F_i–F_i(0)", "binding_eV": {"HSE06": 1.72, "PBE0": 1.72, "r2SCAN": 1.47, "r2SCAN_in_the_large_cell": 1.46}}, {"reaction": "F_i(-1) + F_i(-1) → F_i–F_i(-2)", "binding_eV": {"HSE06": -0.09, "PBE0": -0.09, "r2SCAN": -0.07, "r2SCAN_in_the_large_cell": -0.08}}], "by_fermi_level_in_HSE06": [{"fermi_level": "the host's own trapped hole's", "reaction": "F_i(+1) + F_i(+1) + 2 e⁻ → F_i–F_i(0)", "binding_eV": {"HSE06": 1.04}}, {"fermi_level": "mid-gap", "reaction": "F_i(-1) + F_i(-1) → F_i–F_i(-2)", "binding_eV": {"HSE06": -0.09}}, {"fermi_level": "the conduction band's bottom", "reaction": "F_i(-1) + F_i(-1) → F_i–F_i(-2)", "binding_eV": {"HSE06": -0.09}}], "between_neutral_defects_in_HSE06": {"binding_eV": {"HSE06": 1.72}, "with_their_carriers_in_the_crystal": []}}, "stable_charges_in_HSE06": [0, -2], "charge_transition_levels": [{"transition": "(0/-2)", "above_valence_band_eV": {"HSE06": 2.21, "PBE0": 2.59, "r2SCAN": 1.42, "r2SCAN_in_the_large_cell": 1.43}, "below_conduction_band_in_HSE06_eV": 3.0}], "levels_of_metastable_charges_between": [{"transition": "(0/-1)", "above_valence_band_eV": {"HSE06": 2.9, "r2SCAN": 2.0}, "below_conduction_band_in_HSE06_eV": 2.31}, {"transition": "(-1/-2)", "above_valence_band_eV": {"HSE06": 1.52, "r2SCAN": 0.85}, "below_conduction_band_in_HSE06_eV": 3.69}], "parts_alone": {"F_i": {"stable_charges_in_HSE06": [1, 0, -1], "charge_transition_levels": [{"transition": "(+1/0)", "above_valence_band_eV": {"HSE06": 0.52, "PBE0": 0.9, "r2SCAN": -0.06, "r2SCAN_in_the_large_cell": -0.05}, "below_conduction_band_in_HSE06_eV": 4.69}, {"transition": "(0/-1)", "above_valence_band_eV": {"HSE06": 1.3, "PBE0": 1.68, "r2SCAN": 0.65, "r2SCAN_in_the_large_cell": 0.66}, "below_conduction_band_in_HSE06_eV": 3.91}]}}, "states": [{"method": "HSE06", "charge": 0, "stable_for_fermi_levels_eV": [0.0, 2.21], "net_spin_μB": 0, "structure": "One F lies between the sites, with 1 F at 2.22 Å, 3 Zr at 2.26 to 2.51 Å and 7 O at 2.36 to 2.89 Å. One F lies 0.79 Å from a 3-fold site of O, with 1 F at 2.22 Å, 3 Zr at 2.23 to 2.31 Å and 6 O at 2.44 to 2.65 Å. One O lies 0.75 Å from a 3-fold site of O, with 1 O at 1.44 Å and 3 Zr at 2.18 to 2.37 Å.", "energy_eV": {"HSE06": -1611.983}, "of_which_Kumagai_Oba_correction_eV": 0, "nearest_atoms": ["F 0.94 1.90 -1.66", "F 0.02 0.77 0.02", "O -0.96 -2.67 1.64", "O -0.29 -1.61 0.93", "Zr 1.14 -3.26 1.53", "Zr 1.56 -0.22 -1.24", "Zr 1.93 1.97 -3.69", "Zr -1.33 2.44 -0.73", "Zr 1.15 1.98 1.62", "Zr -1.82 -0.56 2.03", "O 0.95 0.20 -3.28", "Zr -1.36 -2.80 -0.70", "O -0.14 0.64 2.45", "O -0.26 4.07 -1.36", "O 2.73 3.50 -2.35", "O 0.04 -4.90 2.20", "O 3.20 0.89 -2.12", "O -2.88 -1.68 0.30", "O -2.51 0.86 0.56", "O 2.56 0.89 0.50", "O -2.50 -4.43 0.51", "O -0.52 3.06 1.12", "O -0.11 -1.36 -1.56", "O -1.04 -1.26 3.89", "O 0.36 -3.88 -0.36", "O 0.24 3.08 -4.03"], "next_state_found": {"method": "HSE06", "higher_by_eV": {"HSE06": 0.21}, "net_spin_μB": 0, "structure": "One F lies between the sites, with 1 F at 2.21 Å, 3 Zr at 2.22 to 2.61 Å and 6 O at 2.34 to 2.87 Å. One F lies 0.72 Å from a 3-fold site of O, with 1 F at 2.21 Å, 3 Zr at 2.23 to 2.32 Å and 6 O at 2.39 to 2.70 Å. One O lies 0.86 Å from a 3-fold site of O, with 1 O at 1.44 Å and 3 Zr at 2.19 to 2.77 Å."}}, {"method": "HSE06", "charge": -1, "stable_for_fermi_levels_eV": null, "net_spin_μB": 1, "structure": "One O lies between the sites, with 4 O at 2.06 to 2.67 Å, 3 Zr at 2.18 to 2.42 Å and 1 F at 2.32 Å. One F lies 0.87 Å from a 3-fold site of O, with 4 Zr at 2.25 to 2.89 Å and 6 O at 2.32 to 2.59 Å. One F lies between the sites, with 3 Zr at 2.12 to 2.62 Å and 7 O at 2.29 to 2.74 Å. Its largest moments, in μB, are 0.64 on O and 0.35 on O.", "energy_eV": {"HSE06": -1609.085}, "of_which_Kumagai_Oba_correction_eV": -0.043}, {"method": "HSE06", "charge": -2, "stable_for_fermi_levels_eV": [2.21, 5.21], "net_spin_μB": 0, "structure": "One F lies between the sites, with 3 Zr at 2.15 to 2.58 Å and 6 O at 2.28 to 2.65 Å. One F lies between the sites, with 3 Zr at 2.14 to 2.46 Å and 6 O at 2.28 to 2.59 Å. Those two atoms are 4.62 Å apart.", "energy_eV": {"HSE06": -1607.564}, "of_which_Kumagai_Oba_correction_eV": 0.07, "nearest_atoms": ["F -1.70 1.30 -0.87", "F 1.70 -1.30 0.87", "Zr 0.68 -1.35 2.74", "Zr -0.79 1.25 -2.81", "Zr -1.26 -0.83 -0.26", "O 2.52 -2.43 -0.93", "O -2.69 0.18 0.86", "Zr 1.13 -3.44 0.20", "O -1.83 -0.51 -2.35", "O 1.68 -3.14 2.31", "O 0.05 2.79 -1.49", "O 2.91 0.76 0.39", "O -0.16 0.22 1.39", "Zr 3.85 -0.95 -0.27", "O -3.03 3.34 -0.45", "O 0.49 0.16 -1.24", "O -0.57 -2.39 1.15", "Zr -4.02 1.66 0.21", "O 2.36 -0.21 3.12", "O -2.50 2.35 -3.17", "O -0.50 2.84 1.16", "Zr 1.07 1.70 0.15"], "next_state_found": {"method": "HSE06", "higher_by_eV": {"HSE06": 0.05}, "net_spin_μB": 0, "structure": "One F lies between the sites, with 3 Zr at 2.16 to 2.50 Å and 6 O at 2.28 to 2.63 Å. One F lies between the sites, with 3 Zr at 2.17 to 2.58 Å and 7 O at 2.27 to 2.71 Å. Those two atoms are 4.64 Å apart."}}], "search": {"charges_tried": [-4, -3, -2, -1, 0, 1], "r2SCAN_relaxations_in_the_small_cell": 337, "r2SCAN_relaxations_in_the_main_cell": 35, "HSE06_relaxations": 23}, "host_crystal": {"lattice": "relaxed in r²SCAN", "primitive_cell_Å": ["5.1540 0.0000 -0.0098", "0.0000 5.2256 0.0000", "-0.8618 0.0000 5.2606"], "atoms_Å": ["Zr 0.9036 0.2201 1.5249", "Zr 3.3885 5.0055 3.7259", "Zr 3.8195 2.8328 1.0956", "Zr 0.4727 2.3927 4.1552", "O -0.1904 3.8812 2.7459", "O 4.4826 1.3444 2.5049", "O 4.0516 1.2684 5.1352", "O 0.2405 3.9572 0.1156", "O 1.6574 0.8734 3.4432", "O 2.6348 4.3522 1.8076", "O 2.2039 3.4861 4.4379", "O 2.0883 1.7394 0.8129"], "static_permittivity_in_r2SCAN_xx_yy_zz": [22.5, 21.0, 16.8], "supercells": {"small": {"atoms": 72, "nearest_image_Å": 9.6}, "main": {"atoms": 144, "nearest_image_Å": 12.5, "matrix": [[-1, -2, -1], [1, -2, 1], [-2, 1, 1]], "k_point": [0.23, -0.23, 0.208]}, "large": {"atoms": 288, "nearest_image_Å": 16}}}, "notes_on_the_results": {"notes_with_values_in_HSE06_unless_they_name_another_method": ["F_i–F_i(0) has more of the host's atoms off their sites than at -2, so its further carriers may be held by the rearranged host as much as by the defect.", "F_i–F_i(+1) has a state in which atoms of the host have joined or left their sites to take the further holes, which isn't counted. It would lie under the less positive charges for a Fermi level below 0.80 eV.", "F_i(+1) is metastable: in r²SCAN the same atoms are 1.61 eV lower as another defect, which isn't counted and wasn't itself searched. There: One F lies on a 3-fold site of O, with 3 Zr at 2.17 to 2.27 Å and 5 O at 2.39 to 2.73 Å. One O lies 0.77 Å from a 3-fold site of O, with 1 O at 1.47 Å and 3 Zr at 2.17 to 2.36 Å. Those two atoms are 2.39 Å apart.", "F_i(+1) is metastable: in HSE06 the same atoms are 0.39 eV lower as another defect, which isn't counted and wasn't itself searched. There: One O lies between the sites, with 3 O at 2.06 to 2.31 Å, 3 Zr at 2.28 to 2.73 Å and 1 F at 2.39 Å. One F lies on a 3-fold site of O, with 3 Zr at 2.18 to 2.28 Å and 5 O at 2.39 to 2.70 Å. Those two atoms are 2.39 Å apart. Its largest moments, in μB, are 1.18 on O, 0.43 on O, 0.29 on O and 0.10 on O.", "F_i(0) has more of the host's atoms off their sites than at -1, so its further carriers may be held by the rearranged host as much as by the defect.", "In r²SCAN, at some Fermi levels, the atoms of F_i are lower as another defect of charge +1, which isn't counted. There: One F lies on a 3-fold site of O, with 3 Zr at 2.17 to 2.27 Å and 5 O at 2.39 to 2.73 Å. One O lies 0.77 Å from a 3-fold site of O, with 1 O at 1.47 Å and 3 Zr at 2.17 to 2.36 Å. Those two atoms are 2.39 Å apart.", "In HSE06 the host traps a hole by itself, 0.17 eV from the band's edge, so a further one that a defect holds no more than 0.05 eV deeper isn't counted."]}, "run_times": ["search of many r²SCAN relaxations, four at a time, in the small cell, 8 runs (73 to 74 atoms): 530 to 2,037 s each on 16 vCPUs (AMD EPYC).", "r²SCAN relaxation, in the main cell, 36 runs: 39 to 281 s each on 8 vCPUs (AMD EPYC, Intel Xeon).", "HSE06 band edges, in the primitive cell (12 atoms): 15 s on 32 vCPUs (AMD EPYC).", "r²SCAN band edges, in the primitive cell, 2 runs (12 atoms): 4 to 33 s each on 32 vCPUs (AMD EPYC).", "HSE06 relaxation, in the main cell, 24 runs: 6 to 31 s each on one H100.", "r²SCAN relaxation, in the large cell, 3 runs: 4 to 6 s each on one H100.", "PBE0 relaxation, in the main cell, 3 runs: 5 to 7 s each on one H100.", "PBE0 band edges, in the primitive cell (12 atoms): 13 s on 32 vCPUs (AMD EPYC)."]}